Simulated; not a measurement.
{"formula": "CaLaGa3", "space_group": "Cmcm", "property": "plasma frequency and Fermi velocity", "method": {"name": "r²SCAN", "program": "The DFT code and BoltzTraP2 26.3.1", "known_error": "In our tests on 28 metals, its plasma frequencies missed the measured ones by 13% in the median and were mostly too high, most of all in the magnets Fe and FeSn, at 1.7 and 2.6 times the measured."}, "notes": ["BoltzTraP2 interpolated the bands from 1036 irreducible k-points. The sums over the Fermi surface are at 300 K, without spin–orbit coupling. The plasma frequency is Drude's, unscreened. All electrons are taken to have one mean free path λ, which isn't calculated. Correlations that make electrons heavier are left out."], "structure": {"cell": {"a": 4.449, "b": 26.17, "c": 4.28}, "sites": [["Ca", "4c", 0, 0.2043, 0.25], ["La", "4c", 0, 0.9283, 0.25], ["Ga", "4c", 0, 0.329, 0.25], ["Ga", "4c", 0, 0.524, 0.25], ["Ga", "4c", 0, 0.6191, 0.25]], "relaxed_in": "r²SCAN", "starting_structure": "a calculated one from the Alexandria database"}, "values": {"plasma_frequency_eV": 2.92, "rms_fermi_velocity_1e5_m_per_s": 3.88, "resistivity_times_mean_free_path_1e-16_ohm_m2": 24.5, "lowest_plasma_frequency_eV": 1.44, "highest_plasma_frequency_eV": 3.5, "resistivity_times_mean_free_path_along_best_axis_1e-16_ohm_m2": 17.6, "resistivity_times_mean_free_path_along_worst_axis_1e-16_ohm_m2": 76.1}, "ground_state": {"method": "r²SCAN", "program": "dft", "energy_above_hull_meV_per_atom": 0, "magnetic_order": "none"}, "notes_on_the_results": {"notes": ["The plasma frequency is 3.50 eV along c, 3.34 along a and 1.44 along b, with a root mean square of 2.92. On their own k-mesh, these sums have 0.54 states per eV and atom at the Fermi level.", "The resistivity times λ is 17.6 × 10⁻¹⁶ Ω m² along c, 19.0 along a and 76.1 along b, with a harmonic mean of 24.5."]}, "run_times": {"this_property": ["r²SCAN single point with band energies, 7 runs (10 atoms, 243 k-points): from 10 s (bands at 70 k-points) to 31 s (bands at 1,036 k-points) on 16 vCPUs (AMD EPYC), summing to 2.1 min.", "BoltzTraP2, band interpolation and Boltzmann transport, 4 runs (10 atoms, 8 bands): from 3 s (70 irreducible k-points) to 6 s (1,036 irreducible k-points) on 4 vCPUs (Intel Xeon), summing to 16 s.", "Together these used 35 vCPU-minutes."]}}